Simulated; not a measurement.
{"formula": "Ba4(CN2)N2", "space_group": "Pnma", "property": "Bader charges", "method": {"name": "r²SCAN, with Bader's analysis of the density", "program": "our DFT code", "known_error": "In our tests on over 100 crystals, our DFT code's and VASP's mean charges of an element differed by 0.01 e in the median, and by about 0.3 e at most, in perchlorates, where our DFT code's match a calculation with all the electrons."}, "notes": ["Sites are numbered by element in the order of the structure's list, and are given only where an element's atoms differ by 0.05 e or more.", "A Bader charge is not an oxidation state: in a salt it's usually smaller, and in an alloy it also counts how the atoms share the space.", "Our own script averages the atoms' charges, and gives any maximum of the density on a bond between two like atoms of a non-metal or metalloid to those atoms.", "The remaining notes are on the crystal's structure and ground state.", "The gap in r²SCAN is typically 20 to 30% too narrow, by our tests."], "caution": "The crystal's structure or ground state is in some doubt; see the notes after the results.", "structure": {"cell": {"a": 13.131, "b": 3.999, "c": 15.083}, "sites": [["Ba", "4c", 0.0672, 0.25, 0.197], ["Ba", "4c", 0.1901, 0.25, 0.7568], ["Ba", "4c", 0.3631, 0.25, 0.4679], ["Ba", "4c", 0.4017, 0.25, 0.9187], ["C", "4c", 0.3424, 0.25, 0.1069], ["N", "4c", 0.0408, 0.25, 0.8661], ["N", "4c", 0.2042, 0.25, 0.3497], ["N", "4c", 0.2517, 0.25, 0.0857], ["N", "4c", 0.4333, 0.25, 0.1282]], "relaxed_in": "r²SCAN", "starting_structure": "a calculated one from the Materials Project"}, "values": {"mean_charges_e": {"Ba": 1.33, "C": 1.55, "N": -1.72}, "charges_of_unlike_sites_e": {"Ba1": 1.29, "Ba2": 1.32, "Ba3": 1.37, "Ba4": 1.35, "N1": -1.82, "N2": -1.83, "N3": -1.61, "N4": -1.61}, "mean_basin_volumes_Å3": {"Ba": 27.6, "C": 6.6, "N": 20.2}}, "ground_state": {"method": "r²SCAN", "program": "our DFT code", "energy_above_hull_meV_per_atom": 0, "magnetic_order": "none"}, "notes_on_the_results": {"notes": ["The remaining notes are on the crystal's structure and ground state.", "The crystal's relaxation moved far from the starting structure."]}, "run_times": {"this_property": ["Our DFT code, r²SCAN single point with Bader charges (36 atoms, 60 k-points): 27 s on 16 vCPUs (AMD EPYC)."]}}